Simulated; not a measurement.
{"formula": "Ba2BiIrO6", "space_group": "P-1", "property": "vacancy", "of": {"defect": "Ir vacancy", "charge": 0}, "method": {"name": "r²SCAN supercell, relaxed in a fixed cell", "program": "dft", "known_error": "In 25 pure metals the vacancy's energy was 0.3 eV from the measured one on average and up to 1.1 eV off, and five vacancies other than O's in compounds with a gap were 0.2 to 1.1 eV too low; no alloy or metallic compound was checked, and of magnetic compounds only two oxides, whose O vacancies were 0.3 and 0.9 eV too high."}, "notes": ["Only the neutral defect was calculated, though in a crystal with a gap a charged one may cost less.", "The values leave out spin–orbit coupling.", "The remaining notes are on the crystal's structure and ground state.", "The crystal's structure is within 0.1 Å of space group R-3.", "The magnetic orders were compared without spin–orbit coupling, which is strong on Ir, and can change which is lowest.", "r²SCAN can choose the wrong magnetic order, or give one to a crystal that really has none."], "caution": "The crystal's structure or ground state is in some doubt; see the notes after the results.", "structure": {"cell": {"a": 5.953, "b": 5.959, "c": 5.962, "alpha": 60.95, "beta": 60.95, "gamma": 60.96}, "sites": [["Ba", "2i", 0.2514, 0.2514, 0.2515], ["Bi", "1a", 0, 0, 0], ["Ir", "1h", 0.5, 0.5, 0.5], ["O", "2i", 0.2287, 0.3105, 0.7301], ["O", "2i", 0.265, 0.7761, 0.687], ["O", "2i", 0.3132, 0.7272, 0.2241]], "relaxed_in": "r²SCAN", "starting_structure": "a calculated one from the Materials Project"}, "values": {"formation_energy_with_its_atom_put_in_its_element_eV": null, "element_as": null, "change_of_net_moment_muB": null}, "ground_state": {"method": "r²SCAN", "program": "dft", "energy_above_hull_meV_per_atom": 20, "magnetic_order": "antiferromagnetic"}, "notes_on_the_results": {"notes": ["Its energy isn't settled. Of the 21 atoms over 5.0 Å away, it moves 4 by more than the 0.5 Å that is allowed. The largest such move is O's 1.34 Å, so the supercell may be too small for it, or the crystal unstable. The crystal itself has a lower form, into which the defect lets it relax. With the atom put back, the supercell of 60 atoms relaxes to 4 meV per atom under the crystal, or 0.22 eV in all. There O has moved furthest, by 0.09 Å, and to within 0.1 Å the space group is P-1. In a supercell of 60 atoms that repeats every 10.3 Å, the calculation gave 2.42 eV for the vacancy, against fcc Ir (space group Fm-3m). That is after 0.23 eV was taken off, by an estimate, for electrons or holes that crowd the bands. The vacancy is set against the supercell relaxed without it, which lies 0.22 eV under the undistorted crystal. The cell's net moment changed by 3.00 μB. A lone vacancy's energy in this crystal may be very different, so nothing here counts as a value. A learned potential (PET-OMat) gave DFT its first guess. Eight further starting structures for DFT had a new bond or two between the vacancy's anions, or one anion moved into the empty site. Those gave no clearly lower form.", "The remaining notes are on the crystal's structure and ground state.", "Without a U, the gap in r²SCAN of a compound with moments on an open d shell can be several times too narrow."]}, "run_times": {"this_property": ["The learned potential PET-OMat, relaxations of a supercell with a vacancy (59 atoms, 1 defect position): 1.8 min on 16 vCPUs (AMD EPYC).", "r²SCAN relaxation in a fixed cell, 11 runs (18 k-points, spin-polarised): from 96 s (59 atoms, 7 steps) to 11 min (59 atoms, 16 steps) on 16 vCPUs, summing to 71 min.", "r²SCAN single point, 10 runs (spin-polarised): from 13 s (20 atoms, 54 k-points) to 2.5 min (60 atoms, 48 k-points) on 16 vCPUs, summing to 13 min.", "Together these used 23 vCPU-hours.", "Its runs, timed or not, include those on the perfect crystal, but not any shared ones behind its element's energy."]}}